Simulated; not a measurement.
{"formula": "Sc2WO6", "space_group": "P4_2/mnm", "property": "point defect", "of": {"defect": "interstitial H"}, "method": {"name": "HSE06 supercell at one k-point, with the atoms held where r²SCAN left them after a search in PBEsol, and corrected for its size", "program": "VASP 6.6.1, with our DFT code for the band gap and the permittivities, and pydefect 0.10.1 for the correction"}, "notes": ["Charges from +1 to −1 were calculated, in a supercell of 72 atoms whose images lie 9.5 Å apart. There, at one mean-value k-point, away from Γ, VASP relaxed twelve defect structures with PBEsol, and then, with r²SCAN, the best at each charge that the defect held. A relaxation stops, often at its first step in the second functional, once it is predicted to gain under 4 meV more in the first or 8 meV in the second, and that gain is counted. One that runs out of steps may have up to 50 meV left. The size correction (after Kumagai and Oba) uses a static permittivity of 34.", "Only its likeliest places were calculated, so a lower one may have been missed. Only the nearest neighbours are listed, so longer bonds may be left out.", "In such a compound of W, HSE06's gap may be too wide as well as too narrow, and the levels' depths err with it.", "The remaining notes are on the crystal's structure and ground state.", "The gap in r²SCAN is typically 20 to 30% too narrow, by our tests.", "With spin–orbit coupling a gap in r²SCAN is usually too narrow, so it needn't be nearer the real one than the gap without."], "values": {"host_band_gap_eV": 3.93, "stable_charges": [1, 0], "further_charges_may_be_stable": true, "transition_levels": [{"charges": "+1/0", "above_valence_band_eV": 3.37, "below_conduction_band_eV": 0.56}]}, "structure": {"cell": {"a": 4.755, "c": 9.333}, "sites": [["Sc", "4e", 0, 0, 0.3336], ["W", "2a", 0, 0, 0], ["O", "4f", 0.2875, 0.2875, 0], ["O", "8j", 0.3102, 0.3102, 0.347]], "relaxed_in": "r²SCAN", "starting_structure": "a calculated one from the Alexandria database"}, "ground_state": {"method": "r²SCAN", "program": "our DFT code", "energy_above_hull_meV_per_atom": 9, "magnetic_order": "none"}, "notes_on_the_results": {"notes": ["VASP then ran HSE06 on two of the defect's structures and on the perfect cell, with the atoms held. Those are the states that were stable in r²SCAN or might become so, and the hybrid hasn't tested any other charge. The valence-band top is the perfect cell's highest level, moved by r²SCAN's step from its k-point to the true top, and the gap of 3.9 eV is HSE06's by our DFT code. These values leave out spin–orbit coupling, which narrows the ground state's gap by 0.10 eV.", "As the Fermi level rises through the gap, the defect's charge goes from +1 to 0. (+1/0) lies 3.37 eV above the valence-band top and 0.56 eV below the conduction-band bottom. No negative state was found to be stable in the gap (but no starting structure put a second electron into the first one's distortion).", "Counting from the valence-band top, the study from r²SCAN's energies, in the same gap, has (+1/0) at 3.22 eV. That study's energy at a charge of 0 isn't plain r²SCAN's, whose self-interaction tends to spread a carrier. The trapped electron's energy is taken from its orbital, as calculated in the same structure without that carrier.", "At a charge of +1, it has 1 O at 0.99 Å. At a charge of 0, with one unpaired electron and 79% of the atoms' spin on one W, it has 1 O at 0.98 Å.", "With self-interaction taken out, the study in r²SCAN traps an electron 0.71 eV from the conduction-band bottom, at a charge of 0. Methods can differ by half an eV or more on such a carrier, even on one structure.", "The remaining notes are on the crystal's structure and ground state.", "The crystal lies 9 meV per atom above another structure of this formula, one built by analogy with a form of Sc₂TeO₆, in space group P321."], "on_the_method": {"known_error": "This sort of defect wasn't checked systematically, but donors' levels deeper than 0.1 eV were 0.3 eV from measured ones on average, and anion vacancies' 0.5 eV."}}, "run_times": {"this_property": ["Our DFT code, r²SCAN single point (18 atoms, 75 k-points): 6 s on 4 vCPUs (AMD EPYC).", "Our DFT code, HSE06 single point with band energies (18 atoms, 75 k-points, bands at 3 k-points): 92 s on 16 vCPUs (AMD EPYC).", "Our DFT code, r²SCAN single point with band energies (18 atoms, 108 k-points, bands at 4 k-points): 9 s on 4 vCPUs (AMD EPYC).", "Our DFT code, r²SCAN DFPT Γ-point phonons, permittivity and Born charges with their ground state (18 atoms, 64 k-points, further k-points of its own for the field's response): 36 s on 16 vCPUs (AMD EPYC).", "pydefect, finite-size charge corrections, 21 runs: 2 to 4 s each on 4 vCPUs (AMD EPYC), summing to 65 s.", "Its runs, timed or not, include those on the perfect crystal, and the semilocal search for the defect's structures."]}}